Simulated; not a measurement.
{"formula": "La2CuZn5", "space_group": "Cmcm", "property": "relaxed structure and formation energy", "method": {"name": "r²SCAN", "program": "dft", "known_error": "On alloys and other crystals with few anions or none in our tests, it missed measured formation enthalpies by 0.05 eV per atom and volumes by 1.5% on average. Its competing phases and elements may have used any of our builds. Put on one zero, their energies agreed within 0.13 meV per atom in nine of ten, but about one magnetic run in fifty ended in another state."}, "notes": ["A learned potential took the relaxation's first steps, and DFT finished it. No distortion of lower symmetry was looked for, except any that an order of spins or orbitals brings, so the crystal may be unstable against one.", "The hull is built from a list of measured and predicted phases of these elements, in the same method. Most of those were relaxed by a learned potential and then loosely by DFT, which in a few left the potential's cell as it was.", "In our tests the cohesive energies of 22 transition metals missed by 0.4 eV per atom on average, and a compound carries its elements' errors in proportion.", "The states at the Fermi level are averaged over about 0.1 eV.", "A label such as La1 counts that element's sites, in the structure's order.", "The formation energy is relative to double hcp La, fcc Cu and hcp Zn.", "Our list of phases has no other structure of this formula, so none was compared."], "values": {"formation_energy_eV_per_atom": -0.314, "energy_above_hull_meV_per_atom": 49, "cohesive_energy_eV_per_atom": 2.7, "band_gap_eV": 0.0, "states_at_fermi_level_per_eV_per_atom": 0.73, "unenhanced_sommerfeld_coefficient_mJ_per_K2_per_mol_of_atoms": 1.71, "density_g_per_cm3": 6.87, "volume_Å3_per_atom": 20.2, "magnetic_order": "none", "dimensions_of_bonding": 3, "is_polar": false, "nearest_neighbours_Å": {"Cu–Zn": 2.5, "Zn–Zn": 2.52, "La–Zn": 3.13}, "neighbours": {"La1": "10 Zn (2 at 3.17, 4 at 3.31 and 4 at 3.50 Å), 4 Cu at 3.28 Å and 2 La at 3.99 Å", "La2": "13 Zn at 3.13 to 3.42 Å, 2 Cu at 3.22 Å and 2 La at 3.99 Å", "Cu": "3 Zn (1 at 2.50 and 2 at 2.57 Å) and 6 La (2 at 3.22 and 4 at 3.28 Å)", "Zn1": "1 Cu at 2.50 Å, 6 Zn (2 at 2.58 and 4 at 2.93 Å) and 5 La (1 at 3.35 and 4 at 3.50 Å)", "Zn2": "6 Zn at 2.52 to 2.93 Å and 4 La (2 at 3.15, 1 at 3.17 and 1 at 3.24 Å)", "Zn3": "4 Zn (2 at 2.54, 1 at 2.58 and 1 at 2.83 Å), 1 Cu at 2.57 Å and 5 La (2 at 3.13, 2 at 3.31 and 1 at 3.42 Å)"}, "lowest_mixture_of_other_formulas": [{"formula": "LaZn2", "space_group": "Imma", "share_of_atoms": 0.469, "formation_energy_eV_per_atom": -0.4, "structure_is_from": "the Materials Project"}, {"formula": "LaCu2Zn3", "space_group": "P6/mmm", "share_of_atoms": 0.375, "formation_energy_eV_per_atom": -0.313, "structure_is_by_analogy": true}, {"formula": "LaZn4", "space_group": "Cmcm", "share_of_atoms": 0.156, "formation_energy_eV_per_atom": -0.372, "structure_is_from": "the Materials Project"}], "energy_above_that_mixture_meV_per_atom": 49}, "structure": {"cell": {"a": 4.399, "b": 16.382, "c": 8.972}, "sites": [["La", "4a", 0, 0, 0], ["La", "4c", 0, 0.2012, 0.25], ["Cu", "4c", 0, 0.558, 0.25], ["Zn", "4c", 0, 0.4055, 0.25], ["Zn", "8f", 0, 0.1841, 0.6097], ["Zn", "8f", 0, 0.3494, 0.5191]], "relaxed_in": "r²SCAN", "before_relaxation": {"source": "a calculated one from the Alexandria database", "space_group": "Cmcm", "cell": {"a": 4.452, "b": 16.45, "c": 9.05}, "sites": [["La", "4a", 0, 0, 0], ["La", "4c", 0, 0.2012, 0.25], ["Cu", "4c", 0, 0.5582, 0.25], ["Zn", "4c", 0, 0.406, 0.25], ["Zn", "8f", 0, 0.1851, 0.6084], ["Zn", "8f", 0, 0.3499, 0.5211]]}}, "notes_on_the_results": {"notes": ["No lower state came from starting with parallel or opposed spins."]}, "run_times": {"relaxation_and_ground_state": ["The learned potential PET-MAD, first guess at the structure, which DFT may not use (16 atoms): 18 s on 4 vCPUs (AMD EPYC).", "r²SCAN single point, 3 runs (16 atoms): from 17 s (120 k-points, light settings) to 29 s (48 k-points, spin-polarised) on 4 vCPUs, summing to 74 s.", "r²SCAN single point, 9 runs: from 8 s (16 atoms, 120 k-points, spin-polarised, light settings) to 43 s (32 atoms, 60 k-points, spin-polarised, light settings) on 16 vCPUs, summing to 3.2 min.", "r²SCAN relaxation, 2 runs (16 atoms): 13 s (144 k-points, 5 steps) and 39 s (270 k-points, 4 steps) on 16 vCPUs.", "r²SCAN single point with band energies (16 atoms, 160 k-points, bands at 133 k-points): 22 s on 16 vCPUs (AMD EPYC).", "Together these used 78 vCPU-minutes."]}}